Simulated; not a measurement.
{"formula": "Ca4CuP3", "space_group": "P6_3/mmc", "property": "band gap under pressure", "method": {"name": "r²SCAN, from cells of slightly less and more volume with the shape and atoms relaxed, at 0 K", "program": "dft", "known_error": "In our tests of r²SCAN on nine mostly stiff crystals without moments, the gap's dE/d ln V was on average 1.0 eV from the measured one and its dE/dP 7 meV per GPa, though a soft crystal's error per GPa can be many times that."}, "structure": {"cell": {"a": 4.349, "c": 22.825}, "sites": [["Ca", "4e", 0, 0, 0.1684], ["Ca", "4f", "1/3", "2/3", 0.5496], ["Cu", "2c", "1/3", "2/3", 0.25], ["P", "2d", "1/3", "2/3", 0.75], ["P", "4f", "1/3", "2/3", 0.0924]], "relaxed_in": "r²SCAN", "starting_structure": "a calculated one from the Open Quantum Materials Database"}, "values": {"gap_slope_with_pressure_meV_per_GPa": -21.5, "gap_slope_with_log_volume_eV": 1.09, "least_direct_gap_slope_with_log_volume_eV": -4.01, "hydrostatic_bulk_modulus_GPa": 50.8}, "ground_state": {"method": "r²SCAN", "program": "dft", "energy_above_hull_meV_per_atom": 105, "band_gap_eV": 0.87, "magnetic_order": "none"}, "notes_on_the_results": {"notes": ["With 2% less and more volume (steps of 0.02 in ln V), and the shape and atoms relaxed, the pressure changes by +1.06 and −0.97 GPa, which is a bulk modulus of 50.8 GPa. Each 1% of volume changes a by 0.24% and c by 0.52%.", "The r²SCAN gap changes by −22 meV when squeezed and by +22 meV when stretched, so dE/d ln V is 1.09 eV and dE/dP is −21.5 meV per GPa.", "The least direct gap changes by +80 meV when squeezed and by −81 meV when stretched, so its dE/d ln V is −4.01 eV and its dE/dP is 79.0 meV per GPa.", "The remaining notes are on the crystal's structure and ground state.", "At its size, the gap in r²SCAN is typically 20 to 40% too narrow, by our tests, and can be under half the real one."]}, "run_times": {"this_property": ["r²SCAN relaxation in a fixed cell, 5 runs (16 atoms, 162 k-points): from 8 s (1 step) to 24 s (4 steps) on 16 vCPUs, summing to 74 s.", "r²SCAN single point with band energies, 2 runs (16 atoms, 98 k-points, bands at 27 k-points): 22 to 23 s each on 4 vCPUs (Intel Xeon).", "r²SCAN single point with band energies (16 atoms, 98 k-points, bands at 27 k-points): 10 s on 16 vCPUs (AMD EPYC).", "Together these used 25 vCPU-minutes."]}}